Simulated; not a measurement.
{"subject": "Diffusion of one Co adatom on TiN(111), with a full layer of F in the places of the next N", "series": ["Adatoms on TiN(111), with a full layer of F in the places of the next N, in which the adatom changes"], "substrate": "The cell has Ti₄₈F₁₂N₃₆O₁₂ and one adatom, in 10.35 × 10.35 Å at 120°, and is 24.9 Å high. The slab was cut from the bulk crystal, with 7 atomic layers, of which 4 are Ti. The lowest 3 are held at the bulk's places. A held layer of O covers its back. Its lattice constants are r²SCAN+rVV10's. The full, ordered layer is an idealised ending. The clean slab was relaxed in each semilocal method, also from one random shake, which found nothing lower by over 0.02 eV.", "method": {"r²SCAN+rVV10": "Plane-wave PAW in the DFT code, with a cutoff of 570 eV (the middle of a smooth one), 3 × 3 k-points centred on Γ, Gaussian smearing of 0.15 eV extrapolated to zero, and a dipole correction. Spin is collinear, with a free moment. Each site and saddle is converged to 0.03 eV/Å on DFT's own forces, and each saddle's DFT curvature along its path is negative or nearly zero, unless a doubt says otherwise. Forces had an SCF tolerance of 1e-6 eV an atom, which is looser than the default. Each energy had the default, and the program's search for lower electronic states.", "rev-vdW-DF2": "Converged in the same way in the same cell, with a cutoff of 510 eV. Its points began at r²SCAN+rVV10's, and it had no search of its own for other sites or paths.", "RPBE": "Converged in the same way in the same cell, with a cutoff of 510 eV. Its points began at r²SCAN+rVV10's, and it had no search of its own for other sites or paths.", "search": "The learned potential PET-MAD-S v1.6.0 and then PET-OMAD-S v1.0.0, corrected to this case's 34 r²SCAN+rVV10 points, proposed the structures. From 6 unlike places it found 1 site and traced 2 paths between sites. Exchange with the surface's atoms isn't covered. Every energy here is DFT's, but which sites a saddle joins, and the stability of each point in other directions, rest on that corrected potential. Two uncorrected potentials also relaxed starts on and between the surface's caps, and gave no new low site.", "left_out": "The energies have no zero-point or thermal part, and no spin–orbit coupling. The cell is neutral, and the surface has no defects but those named."}, "known_errors": ["Against 87 measured barriers on flat faces, mostly of metals, r²SCAN+rVV10's median error is 26% (0.08 eV), more often too high than too low, which misses our mark of 20%. Between cases that share an adatom or a substrate and differ by over 0.1 eV, it has the right order in 169 of 186 pairs, with a mean error of 47% of the mean difference. The measurements have errors too, and those of different laboratories sometimes differ severalfold. Only 9 of them aren't on metals (Ge(001), Si(001), TiO2(110), graphene), and there the median error is 31% (0.09 eV), or 26% in PBEsol.", "Against 26 measured adsorption energies of metal atoms, nearly all on metals, r²SCAN+rVV10's median error is 26% (0.53 eV; always guessing the measured median gives 15%), and it binds too strongly in 21. That misses our mark of 10%.", "A harder search from other starts, begun on another potential, was made for 19 random cases of this sort (4 slower ones, on the less symmetric faces above all, had not ended, and may do worse). It changed 1 of 18 barriers by over 0.03 eV (+0.12 eV), and 3 more had a value in only one of the searches. Rearranged structures are only met by chance, and it met one over 0.1 eV below the usual search's lowest in 4 of those cases. In one its lowest site was 0.1 eV (3%) lower.", "Thicker or wider slabs of this sort weren't tried with an adatom."], "meanings": "An adsorption energy is from the clean slab and the free atom, and is negative where the atom binds. A barrier for hopping is the highest saddle on the lowest route that was found from the adatom's lowest site to a copy of it, less that site's energy. A structure counts as rearranged, and not as a site, if an atom of the slab has left its place, or if the adatom lies over 2 Å below where it would touch the slab from above (by covalent radii). The capping F isn't counted in that height, so a site may lie between the caps or under them. At a site no such F has come off the slab.", "doubts": ["Some of these results are doubtful; see the notes after them."], "energies_eV": {"adsorption energy": {"r²SCAN+rVV10": -0.944, "rev-vdW-DF2": -1.604, "RPBE": -0.753}, "adsorption energy in the rearranged structure": {"r²SCAN+rVV10": -1.744}}, "not_found": ["r²SCAN+rVV10 has no barrier for hopping in the easiest direction, as the paths that were tried lead down into a rearranged structure."], "agreement_between_methods": ["The adsorption energy spans 0.851 eV among these 3 methods, or 77% of their mean size.", "They agree on the sign of each energy that more than one of them gives."], "sites_and_saddles_in_r²SCAN+rVV10": {"lowest site": {"nearest_neighbours_A": "2 F at 1.91, 1 Ti at 2.11", "height_over_the_clean_slab's_outermost_atom_A": 0.51, "most_displaced_atom_of_the_slab": "F, by 0.67 Å", "adatom's_Bader_charge_e": 0.22, "adatom's_Hirshfeld_moment_muB": 0.77, "cell's_moment_muB": 1.02, "change_in_the_work_function_eV": -0.18, "atoms_around_the_adatom_A": "Co 0.00 0.00 0.00; F -0.04 1.91 -0.04; F -0.04 -1.91 -0.04; Ti 1.08 0.00 -1.82; Ti -1.41 1.41 -1.65; Ti -1.41 -1.41 -1.65; F -2.61 0.00 -0.44; F 2.88 0.00 -0.59; N -0.67 0.00 -2.93; Ti 0.99 2.94 -1.70; Ti 0.99 -2.94 -1.70; N 1.94 1.51 -2.86; N 1.94 -1.51 -2.86; F -2.43 2.99 -0.57; F -2.43 -2.99 -0.57; F 2.76 2.97 -0.51; F 2.76 -2.97 -0.51; N -0.69 2.98 -2.83; N -0.69 -2.98 -2.83"}, "rearranged structure": {"energy_over_the_lowest_site_eV": -0.799, "nearest_neighbours_A": "1 F at 1.72, 1 Ti at 2.30, 2 Ti at 2.31", "height_over_the_clean_slab's_outermost_atom_A": 0.52, "most_displaced_atom_of_the_slab": "F, by 2.24 Å, with its neighbours 1 Co at 1.72 Å", "adatom's_Bader_charge_e": -0.28, "adatom's_Hirshfeld_moment_muB": 0.97, "cell's_moment_muB": 0.38, "change_in_the_work_function_eV": 1.08, "atoms_around_the_adatom_A": "Co 0.00 0.00 0.00; F 0.00 0.00 1.72; Ti 0.81 1.41 -1.63; Ti 0.81 -1.41 -1.63; Ti -1.63 0.00 -1.63; F 0.01 3.06 -0.54; F 2.65 -1.55 -0.54; F 2.65 1.54 -0.54; F 0.01 -3.07 -0.54; F -2.66 1.52 -0.54; F -2.66 -1.52 -0.54; N 1.72 0.00 -2.84; N -0.86 1.49 -2.84; N -0.86 -1.49 -2.84; Ti 3.44 0.00 -1.77; Ti -1.72 2.98 -1.77; Ti -1.72 -2.98 -1.77; Ti 0.00 0.00 -4.05"}}, "clean_surface": {"work_function_eV": {"r²SCAN+rVV10": 4.28, "rev-vdW-DF2": 4.67, "RPBE": 4.54}, "top_layer's_d_band_centre_from_the_Fermi_level_eV": {"r²SCAN+rVV10": {"Ti": 0.63}}}, "free_atom": {"moment_muB": {"r²SCAN+rVV10": 3.0, "rev-vdW-DF2": 3.0, "RPBE": 3.0}}, "notes_on_the_results": {"doubts": ["The search met a structure in which the atom has gone beneath the surface, or displaced or reacted with its atoms, and which is 0.80 eV lower in r²SCAN+rVV10. So any barriers are those of a metastable adatom, and the barrier to that structure, which wasn't calculated, may be lower."]}, "run_times": ["r²SCAN+rVV10 relaxation of a clean slab (108 atoms): 615 s on 16 vCPUs (AMD EPYC).", "search for sites and paths on the learned potential PET-MAD-S v1.6.0 (109 atoms): 238 s on 8 vCPUs (AMD EPYC).", "r²SCAN+rVV10 single points that steer the search in the DFT code, 3 runs (109 atoms): 355 to 513 s each on 16 vCPUs (Intel Xeon).", "search for sites and paths on the learned potential PET-OMAD-S v1.0.0, corrected to the DFT points so far, 4 runs (109 atoms): 93 to 398 s each on 8 vCPUs (AMD EPYC).", "r²SCAN+rVV10 points that settle a minimum, and its search for lower states, in the DFT code, 3 runs (109 atoms): 964 to 1,403 s each on 16 vCPUs (AMD EPYC, Intel Xeon).", "r²SCAN+rVV10 points that settle a saddle, and its search for lower states, in the DFT code (109 atoms): 2,639 s on 16 vCPUs (AMD EPYC).", "convergence of a site or saddle in the DFT code, with no result as it ran out of memory: 4,979 s on 16 vCPUs (Intel Xeon).", "r²SCAN+rVV10 points that settle a saddle, and its search for lower states, in the DFT code (109 atoms): 6,791 s on 32 vCPUs (Intel Xeon).", "search for sites between the caps, on the learned potential PET-MAD-S v1.6.0 (109 atoms): 94 s on 16 vCPUs (AMD EPYC).", "search for sites between the caps, on the learned potential PET-OMAD-S v1.0.0 (109 atoms): 38 s on 16 vCPUs (AMD EPYC).", "r²SCAN+rVV10 single point of a clean slab, with the search for lower states, in the DFT code (108 atoms): 613 s on 16 vCPUs (AMD EPYC).", "r²SCAN+rVV10 states of a free atom in the DFT code (1 atoms): 275 s on 8 vCPUs (AMD EPYC).", "rev-vdW-DF2 relaxation of a clean slab, 2 runs (108 atoms): 41 to 285 s each on 16 vCPUs (AMD EPYC).", "rev-vdW-DF2 single point of a clean slab, with the search for lower states, in the DFT code (108 atoms): 246 s on 16 vCPUs (AMD EPYC).", "rev-vdW-DF2 states of a free atom in the DFT code (1 atoms): 67 s on 8 vCPUs (AMD EPYC).", "rev-vdW-DF2 points that settle a minimum, and its search for lower states, in the DFT code (109 atoms): 790 s on 16 vCPUs (Intel Xeon).", "RPBE relaxation of a clean slab, 2 runs (108 atoms): 29 to 284 s each on 16 vCPUs (AMD EPYC).", "RPBE single point of a clean slab, with the search for lower states, in the DFT code (108 atoms): 239 s on 16 vCPUs (AMD EPYC).", "RPBE states of a free atom in the DFT code (1 atoms): 26 s on 8 vCPUs (AMD EPYC).", "RPBE points that settle a minimum, and its search for lower states, in the DFT code (109 atoms): 920 s on 16 vCPUs (Intel Xeon)."]}